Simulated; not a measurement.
{"material": "amorphous SiO₂/largely crystalline HfO₂ with an oxide layer of 75% Ti and 25% Lu", "family": "dipole layers between amorphous silica and largely crystalline hafnia", "design": {"dopant": "Ti", "codopant": "Lu", "share": 25}, "added_cations_1e14_per_cm2": {"Lu": 1.81, "Ti": 5.44}, "method": "Learned potentials made this structure. NEP89 quenched the two films, and PET-MAD relaxed them, and then, with every mass set to 25 u, melted the middle of the stack at 5000 K, held it at 3200 K for 4.5 ps, cooled it to 1400 K in 9 ps and then to 100 K, and relaxed it. r²SCAN at 500 eV (PAW, Γ point, dipole correction) then relaxed it for up to 12 steps, towards 0.12 eV/Å. Atoms tagged 0 stayed where the potentials put them, and those tagged 2 moved as one body. The undoped stacks' and crystalline oxides' values were calculated beforehand in the DFT code, with the same PAW files. A threshold shift is the vacuum step of a blank, which is the same stack with a layer of HfO₂, less this stack's.", "check_against_measurements": "This method missed its check: for six elements, differences between mean shifts were 0.32 V off, where 0.25 was allowed and predicting no change gives 0.44. That supports a large change's direction, and not its size. The other quantities are unchecked. No measured shift was compared for Lu. Measured with Ti alone, in other stacks: about +0.25 V for 1 nm of its oxide (Maeng et al., Applied Physics Letters 96, 082905, 2010).", "limits": "There is no silicon channel, gate metal or fixed charge, and the layer was put at the interface by hand. The potentials have no explicit long-range electrostatics. PET-MAD's energies favour large dipoles more than r²SCAN's do, so it probably exaggerates differences between layers. The slab's free faces can set its gap. The melt's height is fixed by an assumed volume for each oxide, which the added thickness mostly repeats.", "note": "This is one small glass. Its step scatters from glass to glass by 0.6 to 1.2 V, depending on the layer, so only the mean of many is a prediction. A state's shares are as the DFT code divides it among the atoms, and another division would give other shares.", "zero_of_the_shifts": "The blank only adds HfO₂ to HfO₂, which should shift nothing, yet its vacuum step lies 0.26 ± 0.05 V from that of the stack with no layer, for an unknown cause. So the zero of these shifts is unsure by about that much, and those from the blank were mostly more negative than the measured ones. This layer's mean shift is negative from the blank and positive from the stack with no layer, so the calculation doesn't show which way it moves a threshold.", "threshold_shift_of_all_cells_V": {"mean": -0.099, "standard_error": 0.064, "cells": 126, "mean_from_the_stack_with_no_layer": 0.167}, "r2SCAN": {"vacuum_step_hafnia_less_silica_eV": -1.802, "slab_gap_eV": 2.871, "highest_filled_state_shares": {"O": 0.96, "Si": 0.0, "Hf": 0.04, "Ti": 0.0, "Lu": 0.0}, "lowest_empty_state_shares": {"O": 0.25, "Si": 0.01, "Hf": 0.05, "Ti": 0.68, "Lu": 0.0}, "threshold_shift_V": -0.584, "largest_force_left_eV_per_angstrom": 0.078, "dopants": {"Lu": {"effective_coordination_number": 5.03, "oxygen_bond_angstrom": 2.194, "share_of_its_oxygens_on_Si": 0.45, "share_of_its_oxygens_on_Hf": 0.55}, "Ti": {"effective_coordination_number": 4.39, "oxygen_bond_angstrom": 1.878, "share_of_its_oxygens_on_Si": 0.54, "share_of_its_oxygens_on_Hf": 0.33}}, "Si_O_Si_bridges": 38, "oxygens_on_one_Si": 22, "O_O_bonds": 0}, "structure_from_the_learned_potentials": {"cell_angstrom": [10.5, 10.5, 29.0], "elements": "O Si Si Si O O O Si O O O Si Si O Si O Si Si Si O Si O O Si O O O Si Si O O O O O Si O O Si O O Si O O O O Si O O Si O O O O Si O Si O O O Si Si O O Si O O O O O O O O Hf O O Hf O O O O Hf O O Hf Hf O Hf O O O Hf O Hf O O O O O Hf O Hf O O O Hf O O Hf O O Hf Hf O O Hf O O O O Hf Hf O O O O Hf O Hf O O Hf O O O Hf O O O Hf O Hf O O Hf Ti O O O O Ti Ti Lu Ti O O Ti O O Lu O O O Ti O O O O", "tags": "11100011111001000110111001011001110001011000001100101011000001110010000121212211121221122211111221212111221211112122221122111122221211222222112111111111111111111111111", "positions_angstrom": [[3.926, 6.05, 11.44], [3.595, 4.45, 11.303], [6.502, 7.19, 9.179], [1.159, 3.825, 5.961], [6.919, 7.622, 5.977], [6.469, 1.469, 6.198], [10.236, 4.243, 9.921], [8.249, 0.694, 9.988], [7.947, 9.794, 10.76], [7.196, 9.742, 13.211], [3.157, 8.411, 10.709], [8.874, 3.632, 6.287], [10.361, 4.846, 8.462], [4.987, 2.055, 16.846], [3.841, 4.795, 5.765], [1.033, 4.197, 7.548], [7.846, 0.888, 6.876], [7.212, 0.801, 13.866], [3.253, 9.971, 10.199], [4.77, 3.497, 5.366], [7.29, 5.979, 11.743], [9.849, 0.876, 10.013], [0.562, 0.082, 14.775], [8.081, 8.376, 6.861], [1.217, 0.791, 8.198], [8.099, 4.636, 12.074], [1.856, 8.238, 7.379], [2.75, 3.464, 19.914], [0.515, 10.483, 9.373], [8.982, 2.022, 6.58], [10.392, 9.069, 8.83], [7.594, 0.746, 15.476], [5.61, 7.933, 10.316], [3.201, 9.896, 14.726], [2.26, 1.358, 7.095], [3.602, 4.779, 7.364], [3.718, 9.927, 8.588], [8.238, 9.023, 12.145], [2.317, 4.683, 5.173], [7.626, 1.983, 10.767], [0.41, 4.377, 11.389], [7.567, 8.204, 8.42], [1.594, 2.268, 5.946], [10.159, 4.002, 5.335], [4.715, 6.122, 5.443], [6.066, 3.047, 6.249], [4.794, 8.321, 12.761], [4.115, 0.437, 11.119], [0.318, 7.854, 7.854], [0.245, 6.421, 8.628], [1.678, 10.318, 10.442], [8.157, 9.908, 6.32], [10.159, 3.127, 12.152], [4.162, 3.597, 8.307], [1.991, 4.194, 11.271], [4.373, 7.596, 11.334], [7.372, 3.883, 5.725], [3.384, 2.216, 7.908], [7.768, 0.681, 8.461], [3.17, 9.232, 7.212], [5.41, 7.195, 6.453], [4.137, 3.988, 9.842], [7.085, 5.972, 10.116], [1.618, 9.383, 14.876], [5.585, 6.609, 7.968], [2.811, 0.039, 6.319], [1.606, 8.675, 16.379], [9.612, 7.793, 6.733], [8.996, 4.578, 7.609], [4.389, 8.449, 6.521], [5.712, 3.369, 7.821], [7.721, 4.876, 15.358], [4.186, 0.031, 23.399], [9.387, 8.903, 19.718], [5.658, 0.032, 22.014], [2.988, 7.161, 16.631], [2.893, 8.789, 23.771], [8.178, 7.03, 21.819], [5.153, 4.515, 15.771], [6.759, 8.684, 20.191], [7.657, 9.43, 16.482], [8.181, 3.531, 21.821], [9.493, 9.356, 16.994], [4.186, 3.532, 23.401], [6.77, 5.284, 22.305], [4.224, 7.497, 18.121], [0.726, 5.145, 18.475], [5.653, 7.033, 22.011], [0.087, 1.781, 23.822], [0.086, 8.783, 23.824], [3.4, 3.663, 16.384], [2.47, 5.344, 16.039], [8.334, 3.469, 19.706], [4.285, 2.945, 19.594], [1.974, 4.898, 20.171], [2.932, 0.033, 21.813], [5.334, 8.78, 23.827], [1.885, 2.016, 20.155], [9.438, 3.531, 23.402], [4.661, 0.045, 19.355], [1.519, 5.286, 22.3], [6.984, 1.747, 20.268], [4.43, 7.311, 15.161], [9.434, 1.722, 19.443], [1.523, 1.784, 22.298], [0.402, 7.035, 22.009], [7.071, 0.062, 18.173], [6.773, 1.782, 22.307], [7.144, 3.089, 18.024], [9.88, 4.582, 19.754], [2.687, 0.264, 19.578], [8.092, 7.105, 19.622], [5.658, 3.533, 22.014], [10.109, 3.114, 14.7], [1.522, 8.784, 22.297], [0.407, 0.034, 22.008], [0.084, 5.283, 23.824], [5.331, 5.283, 23.827], [1.661, 1.596, 12.882], [5.667, 1.824, 18.771], [9.436, 7.032, 23.401], [8.184, 0.026, 21.821], [9.686, 6.757, 18.442], [5.408, 0.475, 14.138], [6.818, 8.077, 15.063], [8.41, 0.139, 19.756], [2.93, 3.534, 21.817], [9.441, 0.03, 23.4], [8.144, 5.284, 23.775], [8.147, 1.784, 23.776], [0.28, 8.432, 18.239], [2.89, 5.288, 23.771], [2.366, 3.652, 18.173], [4.214, 3.535, 12.444], [6.771, 8.782, 22.304], [2.926, 7.042, 21.815], [0.405, 3.534, 22.009], [2.894, 1.785, 23.77], [4.183, 7.034, 23.4], [5.334, 1.782, 23.827], [5.522, 8.86, 18.529], [5.218, 9.703, 16.527], [8.144, 8.782, 23.777], [6.096, 6.118, 14.837], [0.029, 7.307, 13.135], [1.639, 6.89, 18.157], [9.936, 6.428, 14.58], [8.811, 1.126, 13.119], [8.014, 7.404, 12.064], [5.213, 9.017, 14.347], [9.598, 4.745, 15.304], [3.77, 1.56, 12.861], [0.159, 1.597, 13.707], [0.22, 5.883, 12.007], [9.763, 8.949, 12.668], [8.27, 2.825, 12.216], [6.138, 5.924, 12.911], [7.23, 5.323, 20.065], [6.783, 2.981, 15.884], [6.906, 2.451, 13.622], [7.155, 7.849, 17.833], [10.133, 4.5, 16.94], [3.871, 0.601, 16.132], [1.544, 9.225, 19.708], [1.505, 8.125, 13.845], [2.783, 0.496, 17.536], [3.119, 2.114, 15.193]]}, "structure_after_r2SCAN": {"cell_angstrom": [10.5, 10.5, 29.0], "elements": "O Si Si Si O O O Si O O O Si Si O Si O Si Si Si O Si O O Si O O O Si Si O O O O O Si O O Si O O Si O O O O Si O O Si O O O O Si O Si O O O Si Si O O Si O O O O O O O O Hf O O Hf O O O O Hf O O Hf Hf O Hf O O O Hf O Hf O O O O O Hf O Hf O O O Hf O O Hf O O Hf Hf O O Hf O O O O Hf Hf O O O O Hf O Hf O O Hf O O O Hf O O O Hf O Hf O O Hf Ti O O O O Ti Ti Lu Ti O O Ti O O Lu O O O Ti O O O O", "tags": "11100011111001000110111001011001110001011000001100101011000001110010000121212211121221122211111221212111221211112122221122111122221211222222112111111111111111111111111", "positions_angstrom": [[4.029, 6.036, 11.5], [3.714, 4.437, 11.312], [6.534, 7.158, 9.157], [1.159, 3.825, 5.961], [6.919, 7.622, 5.977], [6.469, 1.469, 6.198], [10.32, 4.208, 9.913], [8.293, 0.656, 9.97], [8.057, 9.738, 10.727], [7.412, 9.658, 13.188], [3.224, 8.389, 10.75], [8.874, 3.632, 6.287], [10.361, 4.846, 8.462], [5.412, 1.971, 16.778], [3.841, 4.795, 5.765], [1.033, 4.197, 7.548], [7.846, 0.888, 6.876], [7.486, 0.732, 13.839], [3.292, 9.939, 10.204], [4.77, 3.497, 5.366], [7.434, 5.913, 11.661], [9.889, 0.877, 10.008], [0.873, -0.011, 14.689], [8.081, 8.376, 6.861], [1.217, 0.791, 8.198], [8.27, 4.576, 11.96], [1.856, 8.238, 7.379], [3.165, 3.336, 19.847], [0.549, 10.467, 9.374], [8.982, 2.022, 6.58], [10.392, 9.069, 8.83], [7.946, 0.654, 15.426], [5.669, 7.904, 10.298], [3.533, 9.852, 14.654], [2.26, 1.358, 7.095], [3.602, 4.779, 7.364], [3.718, 9.927, 8.588], [8.416, 8.934, 12.074], [2.317, 4.683, 5.173], [7.661, 1.91, 10.798], [0.539, 4.329, 11.357], [7.567, 8.204, 8.42], [1.594, 2.268, 5.946], [10.159, 4.002, 5.335], [4.715, 6.122, 5.443], [6.066, 3.047, 6.249], [5.001, 8.296, 12.725], [4.187, 0.391, 11.108], [0.318, 7.854, 7.854], [0.245, 6.421, 8.628], [1.713, 10.277, 10.441], [8.157, 9.908, 6.32], [10.326, 3.073, 12.138], [4.162, 3.597, 8.307], [2.118, 4.152, 11.282], [4.462, 7.579, 11.339], [7.372, 3.883, 5.725], [3.384, 2.216, 7.908], [7.768, 0.681, 8.461], [3.17, 9.232, 7.212], [5.41, 7.195, 6.453], [4.205, 4.01, 9.833], [7.137, 5.918, 10.053], [1.961, 9.315, 14.786], [5.585, 6.609, 7.968], [2.811, 0.039, 6.319], [1.974, 8.559, 16.265], [9.612, 7.793, 6.733], [8.996, 4.578, 7.609], [4.389, 8.449, 6.521], [5.712, 3.369, 7.821], [8.139, 4.828, 15.316], [4.605, -0.09, 23.332], [9.812, 8.769, 19.672], [6.077, -0.089, 21.947], [3.381, 7.065, 16.538], [3.312, 8.668, 23.704], [8.597, 6.909, 21.753], [5.588, 4.447, 15.777], [7.173, 8.566, 20.116], [8.074, 9.326, 16.402], [8.6, 3.41, 21.754], [9.897, 9.267, 16.951], [4.605, 3.41, 23.335], [7.189, 5.163, 22.238], [4.66, 7.343, 18.009], [1.171, 5.045, 18.397], [6.072, 6.912, 21.945], [0.506, 1.66, 23.755], [0.505, 8.662, 23.757], [3.84, 3.576, 16.326], [2.892, 5.245, 15.956], [8.76, 3.327, 19.648], [4.679, 2.735, 19.542], [2.406, 4.782, 20.104], [3.352, -0.089, 21.746], [5.753, 8.659, 23.76], [2.271, 1.912, 20.086], [9.857, 3.41, 23.335], [5.08, -0.11, 19.292], [1.938, 5.165, 22.233], [7.384, 1.615, 20.203], [4.836, 7.254, 15.105], [9.833, 1.566, 19.4], [1.942, 1.662, 22.232], [0.821, 6.914, 21.942], [7.468, -0.063, 18.103], [7.192, 1.66, 22.24], [7.572, 2.956, 17.981], [10.325, 4.402, 19.629], [3.119, 0.185, 19.497], [8.506, 6.989, 19.544], [6.077, 3.412, 21.948], [10.367, 2.993, 14.672], [1.941, 8.663, 22.23], [0.826, -0.088, 21.941], [0.503, 5.162, 23.757], [5.75, 5.162, 23.761], [1.9, 1.605, 12.842], [6.092, 1.656, 18.691], [9.855, 6.911, 23.334], [8.603, -0.096, 21.754], [10.128, 6.632, 18.409], [5.712, 0.428, 14.13], [7.238, 7.97, 14.988], [8.811, -0.01, 19.69], [3.35, 3.413, 21.75], [9.86, -0.092, 23.334], [8.563, 5.163, 23.708], [8.566, 1.663, 23.709], [0.695, 8.325, 18.171], [3.31, 5.167, 23.704], [2.811, 3.548, 18.108], [4.38, 3.516, 12.423], [7.19, 8.661, 22.238], [3.345, 6.92, 21.748], [0.824, 3.413, 21.942], [3.313, 1.664, 23.703], [4.602, 6.913, 23.333], [5.753, 1.66, 23.76], [5.929, 8.718, 18.438], [5.619, 9.594, 16.458], [8.563, 8.66, 23.711], [6.487, 6.044, 14.819], [0.331, 7.282, 13.077], [2.072, 6.801, 18.086], [10.305, 6.432, 14.564], [9.027, 1.04, 13.039], [8.139, 7.347, 11.936], [5.586, 8.937, 14.269], [10.002, 4.699, 15.211], [4.01, 1.524, 12.864], [0.396, 1.511, 13.644], [0.348, 5.834, 11.971], [9.941, 8.85, 12.606], [8.437, 2.772, 12.17], [6.363, 5.853, 12.903], [7.67, 5.203, 20.0], [7.229, 2.922, 15.865], [7.172, 2.396, 13.624], [7.581, 7.732, 17.75], [10.622, 4.455, 16.808], [4.291, 0.515, 16.039], [1.972, 9.156, 19.587], [1.84, 8.101, 13.703], [3.22, 0.407, 17.461], [3.512, 2.051, 15.131]]}, "run_times": ["melt and quench of 2 cells with the learned potential PET-MAD, 64 runs (167 atoms): 2,076 to 5,847 s each on 4 vCPUs (AMD EPYC, Intel Xeon).", "r²SCAN relaxation, 128 runs (167 atoms): 122 to 1,165 s each on 16 vCPUs (AMD EPYC, Intel Xeon).", "HSE06 single point, 4 runs (167 atoms): 754 to 1,381 s each on 16 vCPUs (Intel Xeon)."]}